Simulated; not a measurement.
{"formula": "Sr2Cu4BiAs3", "space_group": "P-4m2", "property": "Bader charges", "method": {"name": "r²SCAN, with Bader's analysis of the density", "program": "our DFT code", "known_error": "In our tests on over 100 crystals, our DFT code's and VASP's mean charges of an element differed by 0.01 e in the median, and by about 0.3 e at most, in perchlorates, where our DFT code's match a calculation with all the electrons."}, "notes": ["Sites are numbered by element in the order of the structure's list, and are given only where an element's atoms differ by 0.05 e or more.", "A Bader charge is not an oxidation state: in a salt it's usually smaller, and in an alloy it also counts how the atoms share the space.", "Our own script averages the atoms' charges, and gives any maximum of the density on a bond between two like atoms of a non-metal or metalloid to those atoms.", "Electrons between the atoms, as in an electride, count as an atom's unless the density has a maximum there.", "The values leave out spin–orbit coupling."], "structure": {"cell": {"a": 4.371, "c": 10.5}, "sites": [["Sr", "2g", 0, 0.5, 0.2281], ["Cu", "1a", 0, 0, 0], ["Cu", "1b", 0.5, 0.5, 0], ["Cu", "2g", 0, 0.5, 0.6483], ["Bi", "1c", 0.5, 0.5, 0.5], ["As", "1d", 0, 0, 0.5], ["As", "2g", 0, 0.5, 0.8752]], "relaxed_in": "r²SCAN", "starting_structure": "a calculated one from the Alexandria database"}, "values": {"mean_charges_e": {"Sr": 1.42, "Cu": 0.0, "Bi": -0.11, "As": -0.91}, "charges_of_unlike_sites_e": {"Cu1": 0.1, "Cu2": 0.1, "Cu3": -0.09, "As1": -0.7, "As2": -1.02}, "mean_basin_volumes_Å3": {"Sr": 18.6, "Cu": 15.5, "Bi": 27.0, "As": 24.8}}, "ground_state": {"method": "r²SCAN", "program": "our DFT code", "energy_above_hull_meV_per_atom": 65, "magnetic_order": "none"}, "run_times": {"this_property": ["Our DFT code, r²SCAN single point with Bader charges (10 atoms, 432 k-points): 65 s on 4 vCPUs (Intel Xeon)."]}}